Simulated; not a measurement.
{"formula": "Ni2Rh2Zn3", "space_group": "C2/m", "property": "Bader charges", "method": {"name": "r²SCAN, with Bader's analysis of the density", "program": "our DFT code", "known_error": "In our tests on over 100 crystals, our DFT code's and VASP's mean charges of an element differed by 0.01 e in the median, and by about 0.3 e at most, in perchlorates, where our DFT code's match a calculation with all the electrons."}, "notes": ["Sites are numbered by element in the order of the structure's list, and are given only where an element's atoms differ by 0.05 e or more.", "A Bader charge is not an oxidation state: in a salt it's usually smaller, and in an alloy it also counts how the atoms share the space.", "Our own script averages the atoms' charges, and gives any maximum of the density on a bond between two like atoms of a non-metal or metalloid to those atoms.", "Electrons between the atoms, as in an electride, count as an atom's unless the density has a maximum there."], "values": {"mean_charges_e": {"Ni": -0.07, "Rh": -0.49, "Zn": 0.37}, "charges_of_unlike_sites_e": {"Zn1": 0.41, "Zn2": 0.35}, "mean_basin_volumes_Å3": {"Ni": 11.7, "Rh": 16.0, "Zn": 10.9}}, "structure": {"cell": {"a": 7.822, "b": 3.86, "c": 5.946, "beta": 101.82}, "sites": [["Ni", "4i", 0.138, 0, 0.4331], ["Rh", "4i", 0.2966, 0, 0.8457], ["Zn", "2a", 0, 0, 0], ["Zn", "4i", 0.416, 0, 0.2948]], "relaxed_in": "r²SCAN", "starting_structure": "a calculated one from the Alexandria database"}, "ground_state": {"method": "r²SCAN", "program": "our DFT code", "energy_above_hull_meV_per_atom": 109, "magnetic_order": "none"}, "run_times": {"this_property": ["Our DFT code, r²SCAN single point with Bader charges (7 atoms, 1,200 k-points): 13 s on 16 vCPUs (AMD EPYC)."]}}